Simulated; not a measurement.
{"formula": "Cr3Ni2Rh3", "space_group": "Immm", "property": "magnetic ground state among collinear orders", "method": {"name": "r²SCAN", "program": "dft", "known_error": "On metals of V to Ni other than oxides and halides in our tests, it told rightly whether a magnet has a net moment or is an antiferromagnet in 82 of 96, made strong magnets' net moments 14% too large on average, and gave moments to 13 of 22 that have no magnetic order. Its competing phases and elements may have used any of our builds. Put on one zero, their energies agreed within 0.13 meV per atom in nine of ten, but about one magnetic run in fifty ended in another state."}, "notes": ["The moments are spins alone, and a site's is that within a sphere whose radius is about 0.4 of its atom's shortest bond.", "A label such as Cr1 counts that element's sites, in the structure's order.", "r²SCAN puts the magnetic metals Cr, Fe and Co too low in energy beside many of their compounds, so one that has been made can seem unstable, most of all where that element is among its competing phases.", "Plain r²SCAN's moments in the antiferromagnetic metals that we tested were about right where the measured ones are large, but 1 to 2 μB too high where those are about 2 μB or less. Plain r²SCAN also gives moments, small or large, to many metals that have no magnetic order.", "r²SCAN's large moments on Cr made several metals' volumes over 5% too large in our tests."], "caution": "Some of these results are doubtful; see the notes after them.", "values": {"magnetic_order": "antiferromagnetic", "kind_of_order_is_decided_in_this_method": true, "net_moment_μB_per_formula_unit": 0.0, "site_moments_μB": {"Cr1": [2.67, -2.67], "Cr2": [2.73, -2.73], "Ni": [0.11, -0.11], "Rh1": [0.11, -0.11], "Rh2": [0.04, -0.04]}, "list_of_orders": [{"order": "the ground state's order (spins opposed in all of the Cr1–Cr2 pairs at 2.78 Å, none of the Cr1–Cr1 pairs at 3.59 Å, none of the Cr2–Cr2 pairs at 4.05 Å and all at 4.36 Å)", "energy_meV_per_magnetic_atom": -177}, {"order": "spins opposed in half of the Cr1–Cr2 pairs at 2.78 Å, all of the Cr1–Cr1 pairs at 3.59 Å, all of the Cr2–Cr2 pairs at 4.05 Å and half at 4.36 Å", "energy_meV_per_magnetic_atom": -141}, {"order": "spins opposed in all of the Cr1–Cr2 pairs at 2.78 Å, none of the Cr1–Cr1 pairs at 3.59 Å, none of the Cr2–Cr2 pairs at 4.05 Å and none at 4.36 Å", "energy_meV_per_magnetic_atom": -138}, {"order": "parallel spins", "energy_meV_per_magnetic_atom": 0}]}, "structure": {"cell": {"a": 3.638, "b": 3.739, "c": 14.981}, "sites": [["Cr", "2a", 0, 0, 0], ["Cr", "4j", 0.5, 0, 0.3705], ["Ni", "4i", 0, 0, 0.2514], ["Rh", "2c", 0.5, 0.5, 0], ["Rh", "4j", 0.5, 0, 0.1295]], "relaxed_in": "r²SCAN", "starting_structure": "a calculated one from the Alexandria database"}, "ground_state": {"method": "r²SCAN", "program": "dft", "energy_above_hull_meV_per_atom": 44}, "notes_on_the_results": {"notes": ["By their coarse meshes of k-points, the list's energies can be several meV off.", "Spins are opposed in all of the Cr1–Cr2 pairs at 2.69 Å and in none of the Cr1–Cr1 pairs at 3.64 Å. The spins form alternating (001) layers, 1.9 to 3.6 Å apart.", "This is the lowest state found from 12 collinear starts. The list's distances and energies, per Cr, are from rougher runs with fewer k-points, on the structure relaxed from parallel spins. With the two compared states relaxed and with the full k-points, this state lies 203 meV per Cr below parallel spins. The list leaves out further states, from −107 up."]}}